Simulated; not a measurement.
{"formula": "Ba4NiO6", "space_group": "R-3c", "property": "relaxed structure and formation energy", "method": {"name": "r²SCAN+U (U = 2.4 eV on Ni)", "program": "dft", "known_error": "On oxides and halides with a U in our tests, it missed measured formation enthalpies by 0.03 eV per atom and volumes by 1% on average. Its competing phases and elements may have used one too. Put on one zero, their energies agreed within 0.13 meV per atom in nine of ten, but about one magnetic run in fifty ended in another state."}, "notes": ["A learned potential took the relaxation's first steps, and DFT finished it. No distortion of lower symmetry was looked for, except any that an order of spins or orbitals brings, so the crystal may be unstable against one.", "The hull is built from a list of measured and predicted phases of these elements, in the same method. Most of those were relaxed by a learned potential and then loosely by DFT, which in a few left the potential's cell as it was.", "The energies of the metals with a U, and of O₂, F₂ and Cl₂, each have a shift that is fitted to measured formation enthalpies.", "A label such as Ba1 counts that element's sites, in the structure's order.", "The formation energy is relative to bcc Ba, Ni's fitted energy and O₂'s fitted energy.", "Our list of phases has no other structure of this formula, so none was compared.", "In a compound of low-spin Fe, Co or Ni without moments, the gap in r²SCAN+U can be too wide as well as too narrow."], "values": {"formation_energy_eV_per_atom": -2.341, "energy_above_hull_meV_per_atom": 57, "band_gap_eV": 1.38, "gap_is_direct": true, "least_direct_gap_eV": 1.38, "density_g_per_cm3": 6.3, "volume_Å3_per_atom": 16.88, "magnetic_order": "none", "dimensions_of_bonding": 3, "is_polar": false, "nearest_neighbours_Å": {"Ni–O": 1.97, "Ba–O": 2.6}, "neighbours": {"Ba1": "6 O at 2.60 Å", "Ba2": "8 O at 2.70 to 2.95 Å", "Ni": "6 O at 1.97 Å [NiO₆ octahedron]", "O": "1 Ni at 1.97 Å and 5 Ba at 2.60 to 2.95 Å"}, "shortest_distances_of_other_pairs_Å": {"Ba–Ni": 3.16, "Ba–Ba": 3.74}, "lowest_mixture_of_other_formulas": [{"formula": "BaO", "space_group": "Fm-3m", "share_of_atoms": 0.545, "formation_energy_eV_per_atom": -2.833, "structure_is_from": "the Materials Project"}, {"formula": "BaNiO3", "space_group": "P6_3/mmc", "share_of_atoms": 0.455, "formation_energy_eV_per_atom": -1.875, "structure_is_from": "the Materials Project"}], "energy_above_that_mixture_meV_per_atom": 57}, "structure": {"cell": {"a": 10.082, "c": 12.657}, "sites": [["Ba", "6a", 0, 0, 0.25], ["Ba", "18e", 0.3706, 0, 0.25], ["Ni", "6b", 0, 0, 0], ["O", "36f", 0.0187, 0.1688, 0.4105]], "relaxed_in": "r²SCAN+U (U = 2.4 eV on Ni)", "before_relaxation": {"source": "a guess, made by putting other elements into another crystal's structure, and relaxing or resizing it with learned potentials", "space_group": "R-3c", "cell": {"a": 10.097, "c": 12.591}, "sites": [["Ba", "6a", 0, 0, 0.25], ["Ba", "18e", 0.372, 0, 0.25], ["Ni", "6b", 0, 0, 0], ["O", "36f", 0.0223, 0.1707, 0.4102]]}}, "notes_on_the_results": {"notes": ["Through its 6 O, Ba1 shares faces with 2 Ni, edges with 9 Ba, and corners with 6 Ba (Ba–O–Ba 177°). Through its 8 O, Ba2 shares faces with 4 Ba and 2 Ni, edges with 7 Ba, and corners with 6 Ba and 2 Ni. Through its 6 O, Ni shares faces with 8 Ba, and corners with 6 Ba.", "The relaxed crystal is itself among the listed phases, one built by analogy with a form of Ba₄PtO₆.", "No moments survive from a start with parallel spins.", "Occupations of the d shells' natural orbitals, out of 1 for each spin, with U = 2.4 eV on Ni: Ni, 1.00 × 3, 0.55 × 2 in both spins.", "The band gap is direct, at Γ."]}, "run_times": {"relaxation_and_ground_state": ["The learned potential PET-OMat, first guess at the structure, which DFT may not use (22 atoms): 7 s on 4 vCPUs (Intel Xeon).", "r²SCAN+U single point, 3 runs (22 atoms): from 16 s (32 k-points, spin-polarised) to 22 s (3×3×3 k-mesh, spin-polarised) on 4 vCPUs (AMD EPYC), summing to 57 s.", "r²SCAN+U relaxation, 2 runs (22 atoms, 54 k-points, spin-polarised, 7 steps): 21 to 22 s each on 16 vCPUs (AMD EPYC).", "r²SCAN+U single point with band energies, 2 runs (22 atoms, 108 k-points): 6 s (bands at 23 k-points) and 9 s (bands at 19 k-points) on 16 vCPUs (AMD EPYC).", "Together these used 20 vCPU-minutes."]}}